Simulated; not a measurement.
{"formula": "C19H13ClN2", "space_group": "P-1", "property": "spin–orbit splittings at the band edges", "method": {"name": "r²SCAN with spin–orbit coupling", "program": "dft", "known_error": "In our tests on 11 semiconductors with no atom heavier than tellurium, r²SCAN's split-off energies were typically 5% under the measured ones (in Carrier and Wei, arXiv:cond-mat/0403409), while its gaps are usually too narrow, and its spin splittings have had only one test against measurement (Sakano et al., arXiv:1205.3005)."}, "notes": ["The bands, and so the gap, were made self-consistent with spin–orbit coupling, with no atom moved.", "The crystal has an inversion, which with time reversal keeps every level twofold, so no band's spins are split.", "Coordinates of k are in the reciprocal axes of the conventional cell.", "The remaining notes are on the crystal's structure and ground state.", "In a crystal of molecules, the gap in r²SCAN+rVV10 was typically 35 to 45% narrower than by G₀W₀ in our tests."], "values": {"r²SCAN_gap_without_the_coupling_eV": 2.74, "r²SCAN_gap_with_the_coupling_eV": 2.74, "valence_top_at": "zone-boundary point k = (0.5, 0, 0)", "conduction_bottom_at": "zone-boundary point k = (0.5, 0, 0)", "valence_spin_splitting_meV": 0, "valence_spin_splitting_coefficient_α_eV_Å": 0, "conduction_spin_splitting_meV": 0, "conduction_spin_splitting_coefficient_α_eV_Å": 0}, "structure": {"cell": {"a": 3.886, "b": 11.511, "c": 15.571, "alpha": 91, "beta": 95.22, "gamma": 96.51}, "sites": [["C", "2i", 0.0179, 0.3697, 0.3666], ["C", "2i", 0.0178, 0.6088, 0.7887], ["C", "2i", 0.0478, 0.8414, 0.2112], ["C", "2i", 0.0654, 0.8328, 0.5768], ["C", "2i", 0.0752, 0.7033, 0.5578], ["C", "2i", 0.0748, 0.8472, 0.0332], ["C", "2i", 0.0941, 0.6751, 0.7171], ["C", "2i", 0.1075, 0.2466, 0.9296], ["C", "2i", 0.1244, 0.2497, 0.841], ["C", "2i", 0.1671, 0.5014, 0.2225], ["C", "2i", 0.2, 0.481, 0.3766], ["C", "2i", 0.2357, 0.937, 0.1757], ["C", "2i", 0.243, 0.9383, 0.0861], ["C", "2i", 0.2747, 0.5471, 0.3052], ["C", "2i", 0.2768, 0.792, 0.7271], ["C", "2i", 0.4284, 0.0325, 0.2287], ["C", "2i", 0.4381, 0.9728, 0.6846], ["C", "2i", 0.4376, 0.0683, 0.6305], ["C", "2i", 0.4675, 0.8532, 0.797], ["H", "2i", 0.0304, 0.8377, 0.2801], ["H", "2i", 0.0871, 0.8485, 0.964], ["H", "2i", 0.0994, 0.6444, 0.8532], ["H", "2i", 0.0982, 0.3227, 0.5001], ["H", "2i", 0.1795, 0.8852, 0.5267], ["H", "2i", 0.2014, 0.1473, 0.4201], ["H", "2i", 0.2275, 0.5511, 0.1661], ["H", "2i", 0.2699, 0.323, 0.813], ["H", "2i", 0.3386, 0.6904, 0.5427], ["H", "2i", 0.2852, 0.5162, 0.4411], ["H", "2i", 0.3892, 1.011, 0.0577], ["H", "2i", 0.418, 0.6336, 0.3148], ["H", "2i", 0.4639, 0.1837, 0.1414], ["N", "2i", 0.2645, 0.8648, 0.6593], ["N", "2i", 0.4356, 0.1499, 0.5875], ["Cl", "2i", 0.319, 0.3619, 0.9945]], "relaxed_in": "r²SCAN+rVV10", "starting_structure": "a measured one from the Crystallography Open Database"}, "ground_state": {"method": "r²SCAN+rVV10", "program": "dft", "energy_above_hull_meV_per_atom": 235, "magnetic_order": "none"}, "notes_on_the_results": {"notes": ["Without the coupling, neither edge is a threefold level that lies clear of the other bands, so no split-off energy is given.", "The remaining notes are on the crystal's structure and ground state.", "Its volume ends 7% smaller than in the measured structure from which it began. The calculation leaves out thermal and zero-point expansion."]}, "run_times": {"this_property": ["r²SCAN single point, 2 runs (70 atoms): 19 s (64 k-points) and 26 s (16 k-points) on 16 vCPUs.", "r²SCAN single point with band energies, 2 runs (70 atoms, 16 k-points): 7 s (bands at 8 k-points) and 37 s (bands at 70 k-points) on 16 vCPUs (AMD EPYC).", "r²SCAN+SOC single point with band energies (70 atoms, 16 k-points, with a search for the band edges over many further k-points): 24 s on 16 vCPUs (AMD EPYC).", "Together these used 30 vCPU-minutes."]}}